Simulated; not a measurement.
{"formula": "FeTeS", "space_group": "Pmn2_1", "property": "refractive index and optical absorption", "method": {"name": "r²SCAN by independent particles, moved to HSE06's gap, without excitons, local fields, phonons or spin–orbit coupling", "program": "dft", "known_error": "In our tests on 54 crystals with direct gaps over 1.2 eV, it missed the refractive index measured below the gap by 3% on average, while Abbe numbers were about a quarter too high, and absorption near the edge was often only half the measured."}, "notes": ["If p, d or f levels of Te form a band edge, spin–orbit coupling mixes them, which can brighten a weak or forbidden transition, though not one that parity forbids.", "The onsets share the error of HSE06's gap. In our tests on eight compounds of Cr, Fe, Co or Ni without moments, HSE06's gap was always wider than the measured one, by 0.5 to 2.3 eV, about as much as it lay above plain r²SCAN's.", "Coordinates of k are in the reciprocal axes of the conventional cell."], "caution": "Some of these results are doubtful; see the notes after them.", "values": {"refractive_index_at_long_wavelengths": 3.8, "electronic_permittivity": 14.5, "refractive_index_at_589_nm": 5.0, "refractive_index_at_589_nm_by_polarisation": {"along a": 4.6, "along b": 5.05, "along c": 5.32}, "birefringence_at_long_wavelengths": 0.378, "birefringence_at_589_nm": 0.716, "abbe_number": null, "onset_of_direct_absorption_at_1_per_μm_eV": 2.12, "onset_above_band_gap_eV": 1.0, "onset_of_direct_absorption_at_10_per_μm_eV": 2.19, "direct_absorption_at_589_nm_per_μm": 0.36, "efficiency_of_an_ideal_solar_cell_0.5_μm_thick_by_direct_absorption_percent": 9.2}, "structure": {"cell": {"a": 3.662, "b": 5.845, "c": 4.852}, "sites": [["Fe", "2a", 0, 0.228, 0], ["Te", "2a", 0, 0.6281, 0.2032], ["S", "2a", 0, 0.8881, 0.7777]], "relaxed_in": "r²SCAN", "starting_structure": "a calculated one from the Open Quantum Materials Database"}, "ground_state": {"method": "r²SCAN", "program": "dft", "energy_above_hull_meV_per_atom": 167, "magnetic_order": "none"}, "notes_on_the_results": {"notes": ["Every transition is moved up by 0.84 eV, which makes the least direct gap 1.86 eV, as in HSE06. The band gap in HSE06 is 1.12 eV, and without phonons nothing is absorbed between the two.", "The transition across r²SCAN's least direct gap, at the zone-boundary point k = (0, 0.5, 0), is forbidden or nearly so: its Kane energy 2|p|²/m is under 0.01 eV. The first transition at that point whose mean Kane energy is 1 eV or more lies 1.47 eV higher.", "The polarisations' onsets lie close together: their spread, from where one reaches 1 per μm to where all do, is 0.01 eV.", "Up to 9 eV, the mean ε₂, smoothed by 0.1 eV, has peaks of 26 at 3.3 eV and 18 at 4.6 eV.", "Light of 589 nm lies above the direct gap, so the index there is the real part of a complex one, which we haven't tested and which can change fast with the wavelength. The mean index rises by 0.6902 from 656 to 486 nm, for an Abbe number of 5.8, which doesn't count, since the crystal absorbs at or near those wavelengths.", "Sunlight (AM1.5G) offers 43.8 mA/cm² above the band gap of 1.12 eV, of which a film 500 nm thick on a mirror, with no reflection at its front, absorbs 12.6 by direct transitions. With only the radiative loss of a perfect absorber with that gap, a film's efficiency would be 9.2%. With so indirect a gap a real film also absorbs with a phonon's help, as silicon does, and could be far more efficient.", "If this gap lies between the filled and the empty d levels of Fe, HSE06 may overstate it, since in pyrite it sets such levels over 1 eV farther apart than GW does (Zhang and Jiang, 2021, Front. Chem. 9, 747972). The onsets would then be too high, and the index too low.", "The remaining notes are on the crystal's structure and ground state.", "Without spin–orbit coupling, a narrow gap in r²SCAN of a compound of Sb, Te, Hg or Tl can be too wide as well as too narrow."]}, "run_times": {"this_property": ["HSE06 single point with band energies (6 atoms, 180 k-points, bands at 9 k-points): 23 s on 16 vCPUs (AMD EPYC).", "HSE06 single point (6 atoms, 180 k-points): 15 s on 16 vCPUs (AMD EPYC).", "r²SCAN single point with independent-particle optics (6 atoms, 300 k-points, 150-point k-mesh for the optics, 70 bands, k·p interpolation between the k-points): 37 s on 4 vCPUs (AMD EPYC).", "r²SCAN single point with independent-particle optics (6 atoms, 300 k-points, 1 k-point for the optics, 19 empty bands): 20 s on 4 vCPUs (AMD EPYC).", "Together these used 14 vCPU-minutes."]}}